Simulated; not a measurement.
{"material": "amorphous Ge₂₃Se₄₇Te₃₀", "family": "selector and phase-change alloys", "design": {"base": "Se", "second": "Te", "second_percent": 30, "third": "Ge", "third_percent": 23, "fourth": null, "fourth_percent": 0}, "nominal_atomic_percent": {"Ge": 23.0, "Se": 47.0, "Te": 30.0}, "method": "One cell of this glass, which learned potentials quenched from the melt and DFT then relaxed. One cell's values scatter about the glass's. The melts were cooled under a load, which was chosen to bring six trial glasses near their measured densities. So fast a quench leaves more disorder than a real glass has, and the composition may really crystallise or unmix. VASP then calculated the cells in r²SCAN+rVV10 at one k-point, without spin. A cell counts as relaxed if no force is over 0.15 eV/Å. A learned potential proposes how the ions follow a strain or a field, and directions in which it slides are pinned. That can leave one cell's modulus a fifth too high. The moduli are Voigt's averages, an upper bound. Neighbours are counted within 0.4 Å of the sum of their covalent radii but not across four-membered rings, and their means are over the atoms. The mean bond length averages each kind of bond's median. The formation energy is from the elements' crystals and molecules, whose runs had their own cutoff and k-meshes, with no correction. The electrons' responses are plain r²SCAN's. The spectrum is of independent electrons on a finer mesh, with the empty bands raised by HSE06's shift. Tauc's line is fitted where α is 100,000 to 400,000 per cm. The index is at 1550 nm, from that spectrum alone. The index leaves out the defects' absorption, below the Tauc gap or under 0.25 eV in r²SCAN. A nearly gapless cell's index can be a fifth from the others'.", "check_against_measurements": {"summary": "Against measurements on chalcogenide films and glasses, this method's mean error, and its root-mean-square error in a change, were: density 3% low and 4% (32 cases, and 1 with no value); Young's modulus 14% low and 20% (32 cases); index 7% high and 11% (18 cases); dielectric constant κ 4% high and 24% (8 cases, and 2 with no value); Tauc gap 22% low and 29% (27 cases). Over amorphous materials of all sorts, they were 1% high and 2% for 50 bond lengths, and 1% high and 13% for 53 coordination numbers. Between like materials the Tauc gap did no better than predicting no change. There were too few cases to judge dielectric constant κ. No formation energy or thermal conductivity was compared.", "properties": {"density": {"bar": "met", "least_change_taken_as_resolved": "10%"}, "Young's modulus": {"bar": "missed, with an error in a change of 20%, against a bar of 13% and 44% for predicting no change", "least_change_taken_as_resolved": "22%"}, "refractive index": {"bar": "missed, with an error in a change of 11%, against a bar of 3.5% and 22% for predicting no change", "least_change_taken_as_resolved": "13%"}, "mean bond length": {"bar": "missed, with an error in a change of 2.7% among films, against a bar of 2% and 22% for predicting no change", "least_change_taken_as_resolved": "4%"}, "mean coordination number": {"bar": "missed, with an error in a change of 13% (15% among films), against a bar of 10% and 69% for predicting no change", "least_change_taken_as_resolved": "17%"}}, "failed": {"Tauc gap, between like materials": "an error in a change of 29%, against a bar of 9% and 24% for predicting no change"}}, "atoms_in_the_cell": {"Ge": 23, "Se": 47, "Te": 30}, "density_g_per_cm3": 4.61, "youngs_modulus_gpa": 13.865, "mean_coordination": 2.46, "mean_bond_length_angstrom": 2.483, "formation_energy_ev_per_atom": -0.099, "static_dielectric_constant": 10.263, "refractive_index": 2.825, "tauc_gap_ev": 1.28, "bulk_modulus_gpa": 11.197, "shear_modulus_gpa": 5.359, "electronic_dielectric_constant": 7.744, "hse06_gap_between_levels_at_gamma_ev": 1.394, "failures": [], "structure_from_the_learned_potential": {"cubic_cell_side_angstrom": 14.894, "positions_angstrom": {"Ge": [[14.443, 13.74, 2.329], [2.543, 7.31, 2.157], [10.172, 7.114, 3.538], [10.527, 0.848, 13.465], [9.743, 4.278, 13.947], [12.949, 3.375, 12.627], [4.316, 3.698, 5.529], [6.271, 1.494, 7.585], [11.447, 10.894, 9.807], [12.922, 6.179, 4.377], [1.013, 5.437, 4.747], [4.529, 10.159, 3.047], [13.203, 14.374, 4.955], [1.52, 11.274, 7.57], [1.797, 0.314, 11.253], [14.065, 0.24, 13.946], [3.618, 14.044, 8.781], [13.464, 11.246, 6.848], [4.94, 0.331, 1.767], [5.001, 3.365, 1.979], [0.231, 6.267, 10.778], [1.078, 10.611, 1.3], [13.057, 8.455, 11.493]], "Se": [[2.411, 6.296, 9.817], [14.465, 5.151, 2.873], [6.778, 1.884, 1.624], [5.394, 4.844, 3.772], [13.666, 7.516, 9.395], [5.55, 3.169, 9.12], [4.555, 4.858, 0.143], [4.793, 1.384, 5.725], [5.998, 14.384, 8.819], [7.97, 7.637, 4.216], [3.173, 1.887, 2.139], [10.12, 2.339, 0.364], [0.539, 8.305, 1.367], [14.406, 14.698, 11.648], [11.878, 5.311, 13.55], [13.816, 11.489, 1.853], [0.907, 14.438, 0.527], [11.416, 1.943, 11.566], [14.737, 7.432, 12.845], [11.951, 13.996, 14.245], [14.251, 6.086, 6.351], [5.001, 9.476, 5.316], [8.699, 10.531, 6.533], [12.103, 8.396, 4.12], [14.026, 2.523, 14.544], [1.678, 11.323, 13.989], [1.951, 3.387, 5.415], [0.368, 10.105, 5.853], [2.236, 9.549, 9.05], [11.895, 9.732, 7.796], [14.621, 12.637, 8.372], [4.765, 1.136, 13.091], [0.605, 13.994, 4.464], [2.398, 11.205, 3.169], [12.008, 12.353, 5.378], [2.377, 5.256, 0.918], [3.227, 12.734, 6.798], [2.518, 1.777, 13.006], [13.175, 10.814, 11.434], [10.899, 4.972, 4.29], [4.667, 8.225, 1.675], [10.29, 7.488, 1.21], [2.51, 7.229, 4.545], [12.552, 0.207, 2.791], [5.041, 13.766, 3.612], [12.472, 0.59, 6.877], [9.546, 9.577, 10.492]], "Te": [[8.207, 0.16, 12.535], [5.357, 7.113, 12.306], [3.058, 12.923, 11.063], [6.087, 7.901, 9.748], [2.045, 1.203, 8.819], [9.166, 5.683, 10.228], [8.035, 3.869, 11.978], [6.21, 11.925, 2.168], [10.217, 11.635, 2.619], [11.772, 4.029, 8.556], [14.666, 3.714, 10.718], [8.375, 6.02, 0.408], [13.301, 3.047, 6.548], [7.337, 9.682, 0.153], [8.604, 13.75, 5.906], [3.163, 9.371, 13.179], [4.834, 13.868, 14.466], [9.115, 4.459, 7.619], [10.546, 8.0, 12.277], [8.807, 1.567, 6.931], [4.681, 10.233, 9.424], [5.305, 5.102, 7.491], [8.943, 14.061, 3.22], [10.485, 13.261, 9.466], [8.334, 8.037, 6.705], [6.307, 11.537, 6.105], [3.597, 5.008, 11.667], [9.472, 11.52, 0.001], [8.737, 12.571, 11.554], [5.672, 10.531, 12.896]]}}, "structure_relaxed_by_dft": {"cubic_cell_side_angstrom": 14.915, "positions_angstrom": {"Ge": [[14.471, 13.796, 2.632], [2.405, 7.352, 2.094], [10.012, 6.724, 3.394], [10.932, 0.731, 13.668], [9.774, 3.997, 13.741], [13.111, 3.277, 12.576], [4.293, 3.802, 5.398], [6.327, 1.586, 7.269], [11.472, 11.194, 10.503], [12.842, 6.055, 4.244], [0.95, 5.44, 4.706], [4.458, 10.143, 3.006], [13.153, 14.379, 5.299], [1.39, 11.218, 7.725], [1.959, 0.243, 11.269], [14.373, 0.206, 14.161], [3.662, 14.018, 8.621], [13.238, 11.321, 7.249], [4.94, 0.443, 1.557], [4.938, 3.539, 1.84], [0.349, 6.298, 10.624], [1.071, 10.704, 1.478], [13.291, 8.54, 11.547]], "Se": [[2.457, 6.128, 9.53], [14.481, 5.073, 2.798], [6.762, 2.04, 1.575], [5.125, 5.087, 3.599], [13.853, 7.725, 9.362], [5.471, 3.107, 8.896], [4.43, 5.041, 0.021], [4.904, 1.525, 5.351], [6.008, 14.399, 8.382], [7.93, 7.194, 4.415], [3.155, 2.003, 1.924], [10.523, 2.391, 0.42], [0.455, 8.423, 1.267], [14.733, 14.359, 11.957], [11.811, 5.188, 13.152], [13.828, 11.586, 2.001], [1.047, 14.548, 0.938], [11.725, 1.626, 11.617], [0.068, 7.321, 12.767], [12.319, 13.965, 14.6], [14.138, 6.09, 6.252], [5.083, 9.348, 5.198], [8.825, 10.512, 5.754], [11.877, 8.18, 3.825], [14.313, 2.553, 14.504], [1.919, 11.564, 14.328], [1.927, 3.433, 5.427], [0.009, 10.04, 6.175], [2.171, 9.535, 9.22], [11.66, 9.969, 8.454], [14.63, 12.741, 8.544], [4.925, 1.342, 12.951], [0.528, 13.902, 4.812], [2.304, 11.0, 3.488], [11.813, 12.445, 5.747], [2.237, 5.308, 0.832], [3.201, 12.498, 6.81], [2.629, 1.794, 12.959], [13.475, 10.89, 11.778], [10.922, 4.682, 4.265], [4.534, 8.241, 1.574], [10.088, 7.11, 1.055], [2.319, 7.33, 4.499], [12.57, 0.227, 3.112], [4.729, 13.793, 3.299], [12.456, 0.669, 7.182], [9.633, 10.185, 11.606]], "Te": [[8.458, 0.012, 13.63], [5.186, 7.142, 12.216], [3.422, 13.012, 11.02], [6.074, 7.927, 9.706], [1.992, 1.088, 8.794], [8.499, 5.452, 10.417], [8.112, 3.098, 11.891], [6.064, 11.946, 2.025], [10.11, 12.13, 2.46], [11.836, 4.116, 8.829], [14.727, 3.726, 10.602], [8.245, 5.755, 14.856], [13.27, 3.133, 6.743], [7.42, 9.509, 0.205], [8.02, 14.183, 5.186], [3.158, 9.571, 13.254], [5.037, 14.012, 14.224], [9.17, 4.594, 7.903], [10.777, 7.879, 11.94], [8.879, 1.459, 6.715], [4.635, 10.24, 9.402], [5.392, 5.12, 7.356], [8.846, 14.626, 2.59], [10.614, 13.612, 9.978], [8.811, 8.113, 6.608], [6.417, 11.267, 6.145], [3.626, 4.931, 11.43], [9.647, 11.194, 14.879], [8.233, 13.432, 11.253], [5.755, 10.508, 13.029]]}}, "run_times": ["melt and quench on a learned NEP in LAMMPS, and an anneal on PET-MAD-S 1.6, 6 runs (100 atoms): 923 to 1,603 s each on 4 vCPUs (AMD EPYC).", "r²SCAN+rVV10 relaxation in VASP, 6 runs (100 atoms): 519 to 2,143 s each on 16 vCPUs (AMD EPYC, Intel Xeon).", "r²SCAN response to a field in VASP, 4 runs (100 atoms): 2,645 to 12,411 s each on 16 vCPUs (AMD EPYC).", "r²SCAN+rVV10 force constants in VASP, 3 runs (100 atoms): 581 to 855 s each on 16 vCPUs (AMD EPYC).", "r²SCAN+rVV10 elastic constants in VASP, 6 runs (100 atoms): 899 to 2,719 s each on 16 vCPUs (AMD EPYC, Intel Xeon).", "HSE06 levels in VASP, 4 runs (100 atoms): 174 to 472 s each on 16 vCPUs (AMD EPYC, Intel Xeon).", "r²SCAN optical spectrum in VASP, 4 runs (100 atoms): 821 to 1,226 s each on 16 vCPUs (AMD EPYC)."]}